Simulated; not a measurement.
{"formula": "Zr3NiIr2ZnIn2", "space_group": "Amm2", "property": "relaxed structure and formation energy", "method": {"name": "r²SCAN", "program": "dft", "known_error": "On alloys and other crystals with few anions or none in our tests, it missed measured formation enthalpies by 0.05 eV per atom and volumes by 1.5% on average. Its competing phases and elements may have used any of our builds. Put on one zero, their energies agreed within 0.13 meV per atom in nine of ten, but about one magnetic run in fifty ended in another state."}, "notes": ["A learned potential took the relaxation's first steps, and DFT finished it. No distortion of lower symmetry was looked for, except any that an order of spins or orbitals brings, so the crystal may be unstable against one.", "The values with spin–orbit coupling rest on a further run, with no atom moved. All the others leave it out.", "The hull is built from a list of measured and predicted phases of these elements, in the same method. Most of those were relaxed by a learned potential and then loosely by DFT, which in a few left the potential's cell as it was.", "In our tests the cohesive energies of 22 transition metals missed by 0.4 eV per atom on average, and a compound carries its elements' errors in proportion.", "The states at the Fermi level are averaged over about 0.1 eV.", "A label such as Zr1 counts that element's sites, in the structure's order.", "Our list of phases has no other structure of this formula, so none was compared."], "structure": {"cell": {"a": 3.347, "b": 12.825, "c": 7.479}, "sites": [["Zr", "2a", 0, 0, 0], ["Zr", "4d", 0, 0.1939, 0.3711], ["Ni", "2a", 0, 0, 0.5504], ["Ir", "4e", 0.5, 0.1666, 0.0813], ["Zn", "2b", 0.5, 0, 0.3132], ["In", "4e", 0.5, 0.1252, 0.7077]], "relaxed_in": "r²SCAN", "before_relaxation": {"source": "a calculated one from the Open Quantum Materials Database", "space_group": "Amm2", "cell": {"a": 3.397, "b": 12.888, "c": 7.501}, "sites": [["Zr", "2a", 0, 0, 0], ["Zr", "4d", 0, 0.1944, 0.3717], ["Ni", "2a", 0, 0, 0.5536], ["Ir", "4e", 0.5, 0.1666, 0.082], ["Zn", "2b", 0.5, 0, 0.3143], ["In", "4e", 0.5, 0.1255, 0.7085]]}}, "values": {"formation_energy_eV_per_atom": -0.691, "energy_above_hull_meV_per_atom": 2, "cohesive_energy_eV_per_atom": 5.38, "band_gap_eV": 0.0, "states_at_fermi_level_per_eV_per_atom": 0.63, "unenhanced_sommerfeld_coefficient_mJ_per_K2_per_mol_of_atoms": 1.48, "density_g_per_cm3": 10.47, "volume_Å3_per_atom": 17.84, "magnetic_order": "none", "formation_energy_with_spin_orbit_eV_per_atom": -0.69, "band_gap_with_spin_orbit_eV": 0.0, "states_at_fermi_level_with_spin_orbit_per_eV_per_atom": 0.65, "dimensions_of_bonding": 3, "is_polar": true, "nearest_neighbours_Å": {"Ni–Zn": 2.44, "Ni–In": 2.6, "Ir–Zn": 2.75, "Zr–Ir": 2.76}, "neighbours": {"Zr1": "4 Ir at 2.78 Å, 2 Zn at 2.88 Å, 4 In at 3.19 Å, 2 Zr at 3.35 Å and 1 Ni at 3.36 Å", "Zr2": "4 Ir (2 at 2.76 and 2 at 2.91 Å), 1 Ni at 2.83 Å, 2 Zn at 3.03 Å, 4 In (2 at 3.11 and 2 at 3.15 Å) and 2 Zr at 3.35 Å", "Ni": "2 Zn at 2.44 Å, 4 In at 2.60 Å, 3 Zr (2 at 2.83 and 1 at 3.36 Å) and 2 Ni at 3.35 Å", "Ir": "1 Zn at 2.75 Å, 6 Zr (2 at 2.76, 2 at 2.78 and 2 at 2.91 Å), 2 In at 2.83 and 2.84 Å and 2 Ir at 3.35 Å", "Zn": "2 Ni at 2.44 Å (87° apart), 2 Ir at 2.75 Å and 6 Zr (2 at 2.88 and 4 at 3.03 Å)", "In": "2 Ni at 2.60 Å, 2 Ir at 2.83 and 2.84 Å, 6 Zr (2 at 3.11, 2 at 3.15 and 2 at 3.19 Å), 3 In (1 at 3.21 and 2 at 3.35 Å) and 1 Zn at 3.36 Å"}, "shortest_distances_of_other_pairs_Å": {"Zn–Zn": 3.35}, "lowest_mixture_of_other_formulas": [{"formula": "Zr3Ir2In3", "space_group": "P-62m", "share_of_atoms": 0.444, "formation_energy_eV_per_atom": -0.732, "structure_is_from": "OQMD"}, {"formula": "ZrIrZn", "space_group": "Cmcm", "share_of_atoms": 0.333, "formation_energy_eV_per_atom": -0.81, "structure_is_from": "Alexandria"}, {"formula": "ZrNiIn", "space_group": "Pmma", "share_of_atoms": 0.111, "formation_energy_eV_per_atom": -0.497, "structure_is_from": "Alexandria"}, {"formula": "ZrNi4In", "space_group": "F-43m", "share_of_atoms": 0.111, "formation_energy_eV_per_atom": -0.382, "structure_is_from": "the Materials Project"}], "energy_above_that_mixture_meV_per_atom": 2}, "notes_on_the_results": {"notes": ["The formation energy is relative to ω-Zr (lower in r²SCAN than its usual form), ferromagnetic fcc Ni, fcc Ir, hcp Zn and tetragonal In.", "No lower state came from starting with parallel spins."]}, "run_times": {"relaxation_and_ground_state": ["The learned potential PET-OMat, first guess at the structure, which DFT may not use (9 atoms): 10 s on 4 vCPUs (AMD EPYC).", "r²SCAN single point, 5 runs (9 atoms): from 13 s (192 k-points, light settings) to 34 s (576 k-points) on 4 vCPUs (AMD EPYC), summing to 2.0 min.", "r²SCAN relaxation, 2 runs (9 atoms, 5 steps): 12 s (275 k-points) and 19 s (576 k-points) on 16 vCPUs (AMD EPYC).", "r²SCAN single point with band energies (9 atoms, 252 k-points, bands at 228 k-points): 18 s on 16 vCPUs (AMD EPYC).", "r²SCAN single point with density of states (9 atoms, 144 k-points, 1,152-point k-mesh for the density of states): 17 s on 16 vCPUs (AMD EPYC).", "r²SCAN+SOC single point with density of states (9 atoms, 144 k-points, 1,152-point k-mesh for the density of states): 38 s on 16 vCPUs (AMD EPYC).", "Together these used 37 vCPU-minutes."]}}